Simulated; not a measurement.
{"formula": "LaPtAl", "space_group": "Pnma", "property": "surface energy and work function", "of": {"face": "(0 0 1)", "termination": "La, with Pt at 0.45 Å beneath it as cut"}, "method": {"name": "r²SCAN on a slab", "program": "dft", "known_error": "In our r²SCAN tests, work functions were 0.2 eV too low on average and up to 0.7 (37 faces of 16 crystals), and five elements' mean surface energies within 21% of measurement; compounds' are untested."}, "notes": ["The surface stress is rough: in our test on one face of a metal, it went from 0.8 to 1.9 N/m with the mesh and the thickness.", "The cut breaks 18.0 La–Al (3.14 to 3.31 Å), 12.0 La–Pt (3.07 Å), 6.0 La–La (3.83 Å) and 6.0 Pt–Al (2.71 Å) bonds per nm², for the two new faces together.", "The slab is bare and stoichiometric. A learned potential (PET-OMat) chose its cut and starting positions, from which r²SCAN relaxed it. A reconstruction may have been missed, and no other thickness was tried.", "The values leave out spin–orbit coupling."], "structure": {"cell": {"a": 7.303, "b": 4.569, "c": 7.828}, "sites": [["La", "4c", 0.0384, 0.25, 0.1754], ["Pt", "4c", 0.2879, 0.25, 0.8823], ["Al", "4c", 0.1386, 0.25, 0.5661]], "relaxed_in": "r²SCAN", "starting_structure": "a calculated one from the Materials Project", "slab": {"atoms": 24, "thickness_A": 15.7, "surface_cell": {"a": 4.57, "b": 7.3, "gamma": 90.0}}}, "values": {"surface_energy_J_per_m2": 1.33, "work_function_eV": 2.75, "tensile_surface_stress_averaged_over_directions_N_per_m": 3.3, "outer_atoms_move_out_from_slab_middle_A": {"La": 0.16}}, "ground_state": {"method": "r²SCAN", "program": "dft", "energy_above_hull_meV_per_atom": 0, "magnetic_order": "none"}, "notes_on_the_results": {"notes": ["Another cut of this face gives 1.32 J/m²."]}, "run_times": {"this_property": ["The learned potential PET-OMat, first guess at the structure, which DFT may not use (12 atoms): 10 s on 4 vCPUs (AMD EPYC).", "The learned potential PET-OMat, screening and relaxations of candidate slabs, 3 runs (at most 112 atoms): from 43 s (1 face) to 3.4 min (13 faces) on 16 vCPUs, summing to 4.8 min.", "r²SCAN relaxation in a fixed cell, 4 runs (24 atoms, cell with vacuum): from 18 s (40 k-points, 5 steps) to 66 s (32 k-points, 7 steps) on 16 vCPUs, summing to 2.6 min.", "r²SCAN single point, 7 runs: from 9 s (12 atoms, 756 k-points) to 84 s (24 atoms, 72 k-points, cell with vacuum) on 16 vCPUs, summing to 4.0 min.", "Together these used 3.1 vCPU-hours.", "These runs were for 4 cuts of its faces together."]}}